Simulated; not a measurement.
{"formula": "La2Co5Si4", "space_group": "Fmmm", "property": "magnetic moments under pressure", "method": {"name": "r²SCAN, from cells of slightly less and more volume with the shape and atoms relaxed, at 0 K", "program": "dft", "known_error": "In our tests of r²SCAN on three strongly magnetic metals, the net moment's fall with pressure was within 12% of the measured one in two of them, but three times too small in YFe₂, and in 29 crystals whose d ln m/d ln V was 1 or more, another meta-GGA found no magnetic order in half, and typically differed by a factor of two in the rest."}, "notes": ["The remaining notes are on the crystal's structure and ground state.", "r²SCAN puts the magnetic metals Cr, Fe and Co too low in energy beside many of their compounds, so one that has been made can seem unstable, most of all where that element is among its competing phases.", "r²SCAN can give a metal moments that are too large, or that the real one lacks, and can choose the wrong order."], "values": {"log_moment_slope_with_log_volume": 1.58, "hydrostatic_bulk_modulus_GPa": 124}, "structure": {"cell": {"a": 5.645, "b": 9.94, "c": 12.281}, "sites": [["La", "8i", 0, 0, 0.3652], ["Co", "4a", 0, 0, 0], ["Co", "8e", 0.25, 0.25, 0], ["Co", "8f", 0.25, 0.25, 0.25], ["Si", "16m", 0, 0.157, 0.1298]], "relaxed_in": "r²SCAN", "starting_structure": "a calculated one from the Alexandria database"}, "ground_state": {"method": "r²SCAN", "program": "dft", "energy_above_hull_meV_per_atom": 63, "magnetic_order": "ferromagnetic"}, "notes_on_the_results": {"notes": ["With 2% less and more volume (steps of 0.02 in ln V), and the shape and atoms relaxed, in the same magnetic order, the pressure changes by +2.59 and −2.39 GPa, which is a bulk modulus of 124 GPa. Each 1% of volume changes a by 0.30%, b by 0.47% and c by 0.23%.", "The integral of the spin density's size, which is 0.50 μB per atom, changes by −3.23% when squeezed and by +3.09% when stretched, so d ln m/d ln V is 1.58. The net moment changes by −0.113 and +0.100 μB per formula unit."]}, "run_times": {"this_property": ["r²SCAN relaxation in a fixed cell, 6 runs (11 atoms, 500 k-points, spin-polarised): from 29 s (1 step) to 58 s (4 steps) on 16 vCPUs (Intel Xeon), summing to 4.3 min."]}}